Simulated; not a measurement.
{"formula": "GdErO2Se", "space_group": "P3m1", "property": "refractive index and optical absorption", "method": {"name": "r²SCAN by independent particles, moved to HSE06's gap, without excitons, local fields, phonons or spin–orbit coupling", "program": "our DFT code", "known_error": "We have no test on magnets or with 4f electrons held in the core, and in our tests on 54 other crystals with direct gaps over 1.2 eV, it missed the refractive index measured below the gap by 3% on average."}, "notes": ["In a magnet one shift for all transitions is crude, and those within an ion's own shell, which colour many such crystals, are missing. The 4f electrons of Er are held in the core, so every transition from or to them is missing, and the real crystal can absorb light below these onsets. r²SCAN misplaces the f levels of Gd, so the transitions from or to them are unreliable.", "Spin–orbit coupling, which is left out, may lower the onsets.", "The onsets share the error of HSE06's gap. In our tests on six semiconductors with 4f electrons in the core, HSE06's gap was narrower than the measured one, mostly an edge of absorption, by 0.35 eV on average and by up to 0.6.", "The remaining notes are on the crystal's structure and ground state.", "Er is calculated as trivalent, with its 4f electrons held in the core, so their moment and levels are left out. Its PAW file is pslibrary's, regenerated with an added f projector that was set by agreement with VASP.", "The gap in r²SCAN is usually too narrow, but the 4f levels that are left out, above all Pr's and Tb's, can really lie inside a wide gap, and make the real one narrower still.", "r²SCAN can choose the wrong magnetic order, or give one to a crystal that really has none."], "values": {"refractive_index_at_long_wavelengths": 2.25, "electronic_permittivity": 5.08, "refractive_index_at_589_nm": 2.33, "refractive_index_at_589_nm_by_polarisation": {"across c": 2.31, "along c": 2.35}, "birefringence_at_long_wavelengths": 0.04, "birefringence_at_589_nm": 0.042, "abbe_number": 24, "onset_of_direct_absorption_at_1_per_μm_eV": 3.89, "onset_above_band_gap_eV": 0.7, "onset_of_direct_absorption_at_10_per_μm_eV": 4.57, "direct_absorption_at_589_nm_per_μm": 0, "efficiency_of_an_ideal_solar_cell_0.5_μm_thick_by_direct_absorption_percent": 0.4}, "structure": {"cell": {"a": 3.835, "c": 6.801}, "sites": [["Gd", "1a", 0, 0, 0], ["Er", "1b", "1/3", "2/3", 0.4184], ["O", "1a", 0, 0, 0.3402], ["O", "1b", "1/3", "2/3", 0.0902], ["Se", "1c", "2/3", "1/3", 0.7052]], "relaxed_in": "r²SCAN", "starting_structure": "a calculated one from the Open Quantum Materials Database"}, "ground_state": {"method": "r²SCAN", "program": "our DFT code", "energy_above_hull_meV_per_atom": 7, "magnetic_order_without_the_4f_moments_of_Er": "antiferromagnetic"}, "notes_on_the_results": {"notes": ["Every transition is moved up by 0.69 eV, which makes the least direct gap 3.29 eV, as in HSE06. The band gap in HSE06 is 3.18 eV, and without phonons nothing is absorbed between the two.", "The transition across r²SCAN's least direct gap is weak: its Kane energy 2|p|²/m is 0.02 eV, as a mean over polarisations (0.03 across c and 0.00 along c). That is summed over the 2 transitions within about 0.03 eV of the lowest. The first transition at that point whose mean Kane energy is 1 eV or more lies 0.82 eV higher.", "Direct absorption that is under 1 per μm, but can still matter in a thick piece, begins at the least direct gap of 3.29 eV.", "Some polarisation reaches 1 per μm at 3.86 eV, and at 3.94 eV all of them do, a spread of 0.08 eV. By axis, it is first reached at 3.87 eV across c and 3.92 eV along c.", "Up to 10 eV, the mean ε₂, smoothed by 0.1 eV, has a peak of 11 at 8.0 eV.", "Sunlight (AM1.5G) offers 1.1 mA/cm² above the band gap of 3.18 eV, of which a film 500 nm thick on a mirror, with no reflection at its front, absorbs 0.2 by direct transitions. With only the radiative loss of a perfect absorber with that gap, a film's efficiency would be 0.4%."]}, "run_times": {"this_property": ["Our DFT code, HSE06 single point with band energies (20 atoms, 24 k-points, bands at 3 k-points, spin-polarised): 5.2 min on 16 vCPUs (AMD EPYC).", "Our DFT code, r²SCAN single point with independent-particle optics (20 atoms, 144 k-points, 252 bands, k·p interpolation between the k-points, spin-polarised): 12 min on 16 vCPUs (Intel Xeon).", "Our DFT code, r²SCAN single point with independent-particle optics (20 atoms, 144 k-points, 1 k-point for the optics, 103 empty bands, spin-polarised): 2.9 min on 16 vCPUs (Intel Xeon).", "Together these used 5.5 vCPU-hours."]}}